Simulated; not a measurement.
{"formula": "SrPuI6", "space_group": "C2/c", "property": "Bader charges", "method": {"name": "r²SCAN+rVV10, with Bader's analysis of the density", "program": "our DFT code", "known_error": "In our tests on over 100 crystals, our DFT code's and VASP's mean charges of an element differed by 0.01 e in the median, and by about 0.3 e at most, in perchlorates, where our DFT code's match a calculation with all the electrons."}, "notes": ["A Bader charge is not an oxidation state: in a salt it's usually smaller, and in an alloy it also counts how the atoms share the space.", "Our own script averages the atoms' charges, and gives any maximum of the density on a bond between two like atoms of a non-metal or metalloid to those atoms.", "The values leave out spin–orbit coupling.", "The remaining notes are on the crystal's structure and ground state.", "A partly filled 5f shell has several states in r²SCAN, and a calculation can end in one that is up to 0.1 eV per atom above the lowest, with another gap and another ranking of the magnetic orders.", "r²SCAN puts the filled 5f levels of plutonium too high and the empty ones too low, so the real gap may be much wider than r²SCAN's, as it was by 1.5 to 2 eV in our tests of three dioxides.", "r²SCAN+rVV10 can choose the wrong magnetic order, or give one to a crystal that really has none."], "caution": "The crystal's structure or ground state is in some doubt; see the notes after the results.", "values": {"mean_charges_e": {"Sr": 1.53, "Pu": 1.84, "I": -0.56}, "mean_basin_volumes_Å3": {"Sr": 20.3, "Pu": 20.9, "I": 52.6}}, "structure": {"cell": {"a": 7.808, "b": 13.481, "c": 14.015, "beta": 100.68}, "sites": [["Sr", "4e", 0, 0.081, 0.25], ["Pu", "4e", 0, 0.416, 0.25], ["I", "8f", 0.1208, 0.2616, 0.1226], ["I", "8f", 0.1048, 0.4223, 0.6262], ["I", "8f", 0.1463, 0.089, 0.6201]], "relaxed_in": "r²SCAN+rVV10", "starting_structure": "a guess, made by putting other elements into another crystal's structure, and relaxing or resizing it with learned potentials"}, "ground_state": {"method": "r²SCAN+rVV10", "program": "our DFT code", "energy_above_hull_meV_per_atom": 38, "magnetic_order": "antiferromagnetic"}, "notes_on_the_results": {"notes": ["The remaining notes are on the crystal's structure and ground state.", "The ground state's moments on plutonium are the spins alone, without the orbital moments that spin–orbit coupling brings. The real moments on plutonium, and their order, may be quite different, or they may vanish.", "A distortion to a lower symmetry strains the crystal by up to 0.7% and shifts atoms by up to 0.03 Å, which is averaged out in the structure that is given."]}, "run_times": {"this_property": ["Our DFT code, r²SCAN+rVV10 single point with Bader charges (32 atoms, 48 k-points, spin-polarised): 47 min on 16 vCPUs (Intel Xeon)."]}}